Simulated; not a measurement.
{"property": "hyperfine couplings of a paramagnetic defect, as ESR and ENDOR would see them", "host": "crystalline InGaZnO₄, with Ga and Zn ordered in rows", "formula": "InGaZnO4", "defect": "Li on a site of Zn next to a vacancy of O", "symbol": "Li_Zn–v_O", "charge": 0, "spin_S": "1/2", "lies_on": "site 4 of O's 4 kinds (3 In and 1 Zn at a mean 2.12 Å in the crystal)", "method": "Every coupling is calculated by DFT, and not measured, in the plane-wave PAW program VASP 6.6.1 (a patched build), with the tensors as in Szász, Hornos, Marsman and Gali (Phys. Rev. B 88, 075202). Each is under its method's name: the screened hybrid HSE06; DD-PBE0, an unscreened hybrid with a share of 1/ε∞ = 0.247 of exact exchange (with ε∞ from r²SCAN in our DFT code); the meta-GGA r²SCAN; or the GGA PBEsol. With less exact exchange a trapped carrier tends to spread further. The cell has 168 sites, on r²SCAN's lattice from our DFT code, with one mean-value k-point, a cutoff of 435 eV and the PAW files Ga_d_GW, In_d, Li_sv_GW, O and Zn_GW. The starting structure and the spin came from an earlier search over sites, shapes and spins, in r²SCAN and HSE06 in our DFT code. HSE06 relaxed it at that spin, aiming at forces under 0.05 eV/Å. Each method was then made self-consistent at that one structure and spin, from HSE06's orbitals. To show the one k-point's error, which is probably smaller in the hybrids, PBEsol was also run on a 2×2×2 Monkhorst–Pack mesh. The contact term includes VASP's perturbative term for the core's polarisation at O, which VASP finds with a GGA's potential in every method. It leaves out the frozen core's polarisation at Ga, In and Zn. The calculation is scalar-relativistic, with no spin–orbit coupling, and so has no g shift and no orbital term. It has no vibrations either. Nuclear spins, moments and abundances are from EasySpin's table, after Stone (IAEA INDC(NDS)-0658 and 0650). For Zn the quadrupole moment is from Stone's later table (INDC(NDS)-0833).", "lab_check": "For nuclei other than transition-metal guests' own, the method passed its check against 73 measured couplings of 45 centres: HSE06's median error in a coupling's size was 7%, with 65 within 30%. DD-PBE0's was 7%, r²SCAN's 10% and PBEsol's 19%. HSE06's median error in 16 measured quadrupole couplings' sizes was 8%, and 58 of 71 centres had the point group of their source's model. Signs weren't checked, and many of the measured values were read from abstracts or from others' tables. Another 8 measured centres have no finished calculation.", "known_error": "In tests in HSE06 on a few centres, the largest coupling of the atom with the most spin changed by up to 7% in a cell twice as large (5 centres, in SiC, AlN, Si₃N₄ and HfO₂), by up to 3% with a higher cutoff and finer grids (9 centres), and by under 1% when relaxed further (10). In the first two of those tests, weaker couplings changed by up to 11% and 6%. All of those were at the Γ point. For five more centres in smaller cells of InGaZnO₄, In₂O₃ and ZnO, three of them at a mean-value point, the higher cutoff and finer grids changed none by over 4%. In narrower gaps the spin reaches further, and the errors are larger: for Se⁺ in Si, in PBEsol, 512 sites on a mesh changed the nearest Si's coupling by about 20%, and a weaker one by over a factor of two. Each PAW file was tested on a few small radicals or free ions, against all-electron X2C in PySCF in the same functional, with the coupling's operator by our own code. Each isotope below has VASP's error in a for the worst test with s-like spin, and for the worst with pure p or d spin, whose a comes from polarisation alone, where there was such a test. Those errors are percentages of the all-electron HSE06 value, and a positive one lies on the side away from zero. With p or d spin, much of r²SCAN's and PBEsol's difference from HSE06 in a is this error in the core's treatment, so b and the atoms' spins compare the functionals more fairly. The field gradients weren't tested in that way. Quadrupole couplings of B, Zn, Ga, Ge and In may be somewhat off. Searching 61 defects again, with three times the random moves, found a lower state at 7 of their 183 stable charges (4%).", "definitions": "Couplings are for H = S·A·I, with the state's whole spin S, and include the sign of the isotope's magnetic moment. The isotropic part a is the contact term. The axial part b is half of the dipolar principal value of largest size, so an axial tensor has a + 2b along its axis and a − b across it. At g = 2, 28.0 MHz splits a line by 1 mT. Vzz is the electric field gradient's principal value of largest size, and η is |Vxx − Vyy|/|Vzz|. In the methods other than HSE06, b and Vzz are from the principal values whose axes lie nearest to HSE06's. An atom's spin is the net spin, in electrons, of all the space that is nearer to it than to any other atom, so a vacancy's is shared among its neighbours. The parts by angular momentum are those within its PAW sphere, which misses much of a diffuse orbital and can take in some of a neighbour's. Places are in Å from the defect's middle. They and the axes are in the Cartesian frame of the primitive cell below. A small v is a vacancy.", "notes": ["In the search this charge was never the lowest, at any Fermi level in the gap, so it would be seen only out of equilibrium, as after light or irradiation.", "The quadrupole coupling of Li may be somewhat too large. "], "structure_in_HSE06": {"in_words": "One Li lies 0.39 Å from a 5-fold site of Zn, with 4 O at 1.91 to 2.00 Å. A 4-fold site of O is empty, 2.38 Å from the Li.", "atoms_as_element_x_y_z_spin": ["Li 0.01 0.01 1.19 0.04", "O 0.08 1.92 1.19 0.01", "O 1.70 -0.90 1.19 0.01", "O -1.67 -0.97 1.02 0.02", "O 0.09 0.05 3.19 0.00", "In -1.68 -0.97 -2.22 0.17", "In 1.70 -0.98 -2.22 0.14", "In 0.00 1.96 -2.22 0.14", "O 1.64 0.95 -3.14 0.07", "O 0.00 -1.88 -3.29 0.07", "O -1.63 0.94 -3.30 0.07", "Ga 0.06 1.93 3.31 0.00", "Ga 1.70 -0.92 3.31 0.00", "Zn -1.62 -0.94 3.39 0.00"]}, "spin_on_all_atoms_by_element": {"HSE06": {"Ga": 0.02, "In": 0.47, "Li": 0.04, "O": 0.45, "Zn": 0.01}, "DD-PBE0": {"Ga": 0.02, "In": 0.47, "Li": 0.04, "O": 0.45, "Zn": 0.01}, "r²SCAN": {"Ga": 0.02, "In": 0.45, "Li": 0.04, "O": 0.48, "Zn": 0.02}, "PBEsol": {"Ga": 0.04, "In": 0.38, "Li": 0.03, "O": 0.52, "Zn": 0.03}, "PBEsol on the mesh": {"Ga": 0.04, "In": 0.37, "Li": 0.03, "O": 0.52, "Zn": 0.03}}, "isotopes": {"⁷Li": {"I": "3/2", "γ/2π_MHz/T": 16.548, "Q_barn": -0.04, "natural_abundance_percent": 92.41, "tests_on_radicals": {"with s-like spin": {"all_electron_a_in_HSE06_MHz": 385, "VASP's_error_percent": {"HSE06": -5, "r²SCAN": -7, "PBEsol": -4}}}}, "¹¹⁵In": {"I": "9/2", "γ/2π_MHz/T": 9.386, "Q_barn": 0.77, "natural_abundance_percent": 95.71, "tests_on_radicals": {"with s-like spin": {"all_electron_a_in_HSE06_MHz": 3007, "VASP's_error_percent": {"HSE06": -3, "r²SCAN": 0, "PBEsol": 1}}, "with pure p spin": {"all_electron_a_in_HSE06_MHz": -489, "VASP's_error_percent": {"HSE06": -3, "r²SCAN": 2, "PBEsol": -2}}, "VASP's_error_in_b_in_HSE06_percent": 0}}, "¹⁷O": {"I": "5/2", "γ/2π_MHz/T": -5.774, "Q_barn": -0.0256, "natural_abundance_percent": 0.038, "tests_on_radicals": {"with s-like spin": {"all_electron_a_in_HSE06_MHz": -275, "VASP's_error_percent": {"HSE06": 3, "r²SCAN": 15, "PBEsol": 6}}, "with pure p spin": {"all_electron_a_in_HSE06_MHz": -58.8, "VASP's_error_percent": {"HSE06": 5, "r²SCAN": 69, "PBEsol": 19}}, "VASP's_error_in_b_in_HSE06_percent": 2}}, "⁶⁹Ga": {"I": "3/2", "γ/2π_MHz/T": 10.248, "Q_barn": 0.171, "natural_abundance_percent": 60.108, "tests_on_radicals": {"with s-like spin": {"all_electron_a_in_HSE06_MHz": 1783, "VASP's_error_percent": {"HSE06": -1, "r²SCAN": -3, "PBEsol": 0}}, "with pure p spin": {"all_electron_a_in_HSE06_MHz": -310, "VASP's_error_percent": {"HSE06": 22, "r²SCAN": 31, "PBEsol": 5}}, "VASP's_error_in_b_in_HSE06_percent": -2}}, "⁶⁷Zn": {"I": "5/2", "γ/2π_MHz/T": 2.669, "Q_barn": 0.122, "natural_abundance_percent": 4.1, "tests_on_radicals": {"with s-like spin": {"all_electron_a_in_HSE06_MHz": 577, "VASP's_error_percent": {"HSE06": -2, "r²SCAN": -1, "PBEsol": 0}}, "VASP's_error_in_b_in_HSE06_percent": 3}}}, "about_the_shells": "No symmetry was imposed on the runs. The approximate point group has those of the crystal's operations that keep the nearby atoms within 0.07 Å (0.2 Å in a flexible network, if its bonds match), and the main spins and their couplings within 15%, in HSE06 or on a mesh if one was run. Spins and tensors are averaged over it, since the supercell and its k-point often have less symmetry than the defect. Where they split like nuclei by more than that, the group found is too low. A shell is the nuclei of one element that lie about as far from the defect's middle and whose principal values match within about 5% of the largest, by symmetry or by chance. Its values are their mean, and its place, neighbours and axis are those of one of them. Only the defect's own atoms, those with the most spin and the most strongly coupled are given, and none that lies nearly as close to the defect's image in the next cell. The values are for one frozen structure, whose spin can be gathered on fewer atoms than ESR finds. A real centre that hops or tunnels between like distortions shows their average, and one on another of the host's sites may differ.", "approximate_point_group": "Cs", "shells": [{"nucleus": "⁷Li", "count": 1, "role": "the defect's own", "place_Å": "0.01 0.01 1.19", "from_the_nearest_atom_with_the_most_spin_Å": 3.93, "neighbours": "4 O at 1.91 to 2.00 Å", "spin_on_each_atom": {"HSE06": 0.043, "DD-PBE0": 0.043, "r²SCAN": 0.037, "PBEsol": 0.033, "PBEsol on the mesh": 0.031}, "isotropic_a_MHz": {"HSE06": 0.37, "DD-PBE0": 0.4, "PBEsol": 0.84, "PBEsol on the mesh": 0.92}, "axial_b_MHz": {"HSE06": 0.76, "DD-PBE0": 0.76, "r²SCAN": 0.69, "PBEsol": 0.58, "PBEsol on the mesh": 0.54}, "principal_values_in_HSE06_MHz": [1.88, -0.4, -0.38], "axis_of_b_in_HSE06": "0.03 0.02 1.00", "quadrupole_coupling_eQVzz/h_MHz": {"HSE06": -0.15, "DD-PBE0": -0.15, "r²SCAN": -0.17, "PBEsol": -0.14, "PBEsol on the mesh": -0.14}}, {"nucleus": "¹¹⁵In", "count": 1, "role": "the one with the most spin in HSE06", "place_Å": "-1.68 -0.97 -2.22", "neighbours": "5 O at 2.13 to 2.19 Å", "spin_on_each_atom": {"HSE06": 0.173, "DD-PBE0": 0.172, "r²SCAN": 0.162, "PBEsol": 0.133, "PBEsol on the mesh": 0.126}, "spin_in_its_sphere_in_HSE06": {"s": 0.047, "p": 0.026, "d": 0.008}, "isotropic_a_MHz": {"HSE06": 1338, "DD-PBE0": 1322, "r²SCAN": 1294, "PBEsol": 1198, "PBEsol on the mesh": 1136}, "axial_b_MHz": {"HSE06": 36.1, "DD-PBE0": 36.2, "r²SCAN": 33.6, "PBEsol": 26.0, "PBEsol on the mesh": 24.6}, "principal_values_in_HSE06_MHz": [1410, 1302, 1301], "axis_of_b_in_HSE06": "0.74 0.43 0.52", "quadrupole_coupling_eQVzz/h_MHz": {"HSE06": 170, "DD-PBE0": 170, "r²SCAN": 161, "PBEsol": 171, "PBEsol on the mesh": 172}, "η_in_HSE06": 0.13}, {"nucleus": "¹¹⁵In", "count": 2, "place_Å": "1.70 -0.98 -2.22", "from_the_nearest_atom_with_the_most_spin_Å": 3.38, "neighbours": "5 O at 2.13 to 2.21 Å", "spin_on_each_atom": {"HSE06": 0.143, "DD-PBE0": 0.142, "r²SCAN": 0.134, "PBEsol": 0.112, "PBEsol on the mesh": 0.106}, "spin_in_its_sphere_in_HSE06": {"s": 0.035, "p": 0.019, "d": 0.007}, "isotropic_a_MHz": {"HSE06": 975, "DD-PBE0": 963, "r²SCAN": 946, "PBEsol": 913, "PBEsol on the mesh": 873}, "axial_b_MHz": {"HSE06": 28.3, "DD-PBE0": 28.3, "r²SCAN": 26.3, "PBEsol": 20.6, "PBEsol on the mesh": 19.4}, "principal_values_in_HSE06_MHz": [1032, 948, 946], "axis_of_b_in_HSE06": "0.75 -0.38 -0.54", "quadrupole_coupling_eQVzz/h_MHz": {"HSE06": 220, "DD-PBE0": 221, "r²SCAN": 208, "PBEsol": 217, "PBEsol on the mesh": 218}, "η_in_HSE06": 0.71}, {"nucleus": "¹⁷O", "count": 1, "place_Å": "1.64 0.95 -3.14", "from_the_nearest_atom_with_the_most_spin_Å": 3.94, "neighbours": "1 Zn at 2.03 Å and 3 In at 2.13 to 2.19 Å", "spin_on_each_atom": {"HSE06": 0.075, "DD-PBE0": 0.075, "r²SCAN": 0.073, "PBEsol": 0.067, "PBEsol on the mesh": 0.065}, "spin_in_its_sphere_in_HSE06": {"s": 0.009, "p": 0.051}, "isotropic_a_MHz": {"HSE06": -80.5, "DD-PBE0": -80.6, "r²SCAN": -76.2, "PBEsol": -70.0, "PBEsol on the mesh": -66.7}, "core's_part_of_a_in_HSE06_MHz": 7.52, "axial_b_MHz": {"HSE06": -11.2, "DD-PBE0": -11.3, "r²SCAN": -10.9, "PBEsol": -9.03, "PBEsol on the mesh": -8.75}, "principal_values_in_HSE06_MHz": [-103, -70.0, -68.6], "axis_of_b_in_HSE06": "-0.63 -0.36 0.68", "quadrupole_coupling_eQVzz/h_MHz": {"HSE06": 1.36, "DD-PBE0": 1.36, "r²SCAN": 1.38, "PBEsol": 1.43, "PBEsol on the mesh": 1.48}, "η_in_HSE06": 0.16}, {"nucleus": "¹⁷O", "count": 2, "place_Å": "-1.63 0.94 -3.30", "from_the_nearest_atom_with_the_most_spin_Å": 2.19, "neighbours": "1 Ga at 1.98 Å and 3 In at 2.19 to 2.23 Å", "spin_on_each_atom": {"HSE06": 0.067, "DD-PBE0": 0.067, "r²SCAN": 0.065, "PBEsol": 0.06, "PBEsol on the mesh": 0.057}, "spin_in_its_sphere_in_HSE06": {"s": 0.009, "p": 0.045}, "isotropic_a_MHz": {"HSE06": -79.8, "DD-PBE0": -79.8, "r²SCAN": -75.4, "PBEsol": -69.3, "PBEsol on the mesh": -66.5}, "core's_part_of_a_in_HSE06_MHz": 6.32, "axial_b_MHz": {"HSE06": -9.81, "DD-PBE0": -9.88, "r²SCAN": -9.43, "PBEsol": -7.87, "PBEsol on the mesh": -7.39}, "principal_values_in_HSE06_MHz": [-99.4, -70.6, -69.4], "axis_of_b_in_HSE06": "0.61 -0.41 0.68", "quadrupole_coupling_eQVzz/h_MHz": {"HSE06": -1.71, "DD-PBE0": -1.7, "r²SCAN": -1.71, "PBEsol": -1.84, "PBEsol on the mesh": -1.9}, "η_in_HSE06": 0.43}, {"nucleus": "⁶⁹Ga", "count": 2, "place_Å": "0.01 -1.90 -5.27", "from_the_nearest_atom_with_the_most_spin_Å": 3.61, "neighbours": "5 O at 1.86 to 2.14 Å", "spin_on_each_atom": {"HSE06": 0.005, "DD-PBE0": 0.005, "r²SCAN": 0.006, "PBEsol": 0.007, "PBEsol on the mesh": 0.007}, "spin_in_its_sphere_in_HSE06": {"s": 0.003, "p": 0.002, "d": 0.001}, "isotropic_a_MHz": {"HSE06": 60.3, "DD-PBE0": 59.8, "r²SCAN": 69.9, "PBEsol": 85.7, "PBEsol on the mesh": 85.8}, "axial_b_MHz": {"HSE06": 1.57, "DD-PBE0": 1.59, "r²SCAN": 1.49, "PBEsol": 1.32, "PBEsol on the mesh": 1.26}, "principal_values_in_HSE06_MHz": [63.5, 58.9, 58.6], "axis_of_b_in_HSE06": "-0.06 -0.13 0.99", "quadrupole_coupling_eQVzz/h_MHz": {"HSE06": 14.5, "DD-PBE0": 14.6, "r²SCAN": 13.8, "PBEsol": 13.0, "PBEsol on the mesh": 13.1}, "η_in_HSE06": 0.11}, {"nucleus": "¹¹⁵In", "count": 1, "place_Å": "3.33 1.92 -2.16", "from_the_nearest_atom_with_the_most_spin_Å": 5.79, "neighbours": "6 O at 2.14 to 2.21 Å", "spin_on_each_atom": {"HSE06": 0.002, "DD-PBE0": 0.002, "r²SCAN": 0.002, "PBEsol": 0.004, "PBEsol on the mesh": 0.004}, "spin_in_its_sphere_in_HSE06": {"s": 0.002}, "isotropic_a_MHz": {"HSE06": 52.1, "DD-PBE0": 51.3, "r²SCAN": 58.2, "PBEsol": 87.2, "PBEsol on the mesh": 89.6}, "axial_b_MHz": {"HSE06": 0.48, "DD-PBE0": 0.49, "r²SCAN": 0.45, "PBEsol": 0.46, "PBEsol on the mesh": 0.45}, "principal_values_in_HSE06_MHz": [53.1, 52.0, 51.4], "axis_of_b_in_HSE06": "0.63 0.36 0.69", "quadrupole_coupling_eQVzz/h_MHz": {"HSE06": 151, "DD-PBE0": 151, "r²SCAN": 144, "PBEsol": 146, "PBEsol on the mesh": 147}, "η_in_HSE06": 0.6}, {"nucleus": "⁶⁷Zn", "count": 1, "place_Å": "1.65 0.96 -5.17", "from_the_nearest_atom_with_the_most_spin_Å": 4.85, "neighbours": "4 O at 1.97 to 2.03 Å", "spin_on_each_atom": {"HSE06": 0.005, "DD-PBE0": 0.005, "r²SCAN": 0.006, "PBEsol": 0.007, "PBEsol on the mesh": 0.007}, "spin_in_its_sphere_in_HSE06": {"s": 0.002, "p": 0.001, "d": 0.001}, "isotropic_a_MHz": {"HSE06": 9.74, "DD-PBE0": 9.7, "r²SCAN": 11.2, "PBEsol": 14.0, "PBEsol on the mesh": 13.2}, "axial_b_MHz": {"HSE06": 0.36, "DD-PBE0": 0.36, "r²SCAN": 0.41, "PBEsol": 0.4, "PBEsol on the mesh": 0.39}, "principal_values_in_HSE06_MHz": [10.5, 9.54, 9.2], "axis_of_b_in_HSE06": "0.14 0.08 0.99", "quadrupole_coupling_eQVzz/h_MHz": {"HSE06": 5.08, "DD-PBE0": 5.07, "r²SCAN": 4.79, "PBEsol": 4.69, "PBEsol on the mesh": 4.8}, "η_in_HSE06": 0.31}], "agreement_between_methods": {"about": "Each is against HSE06. The overlap is 1 − Σ|s − s′|/Σ(|s| + |s′|) over all atoms, and is 1 where their spins are the same. The counts and the mean are over the shells above that have a principal value of 5 MHz or more in HSE06, and the mean is of the changes' sizes, in the principal value whose axis lies nearest to that of HSE06's largest. DD-PBE0 has nearly HSE06's share of exact exchange in this host, so their agreement is little test.", "DD-PBE0": {"overlap_of_the_atoms'_spins": 1.0, "shells_with_the_same_sign_of_a": "7 of 7", "same_strongest_shell": true, "mean_change_in_the_largest_principal_value_percent": 1}, "r²SCAN": {"overlap_of_the_atoms'_spins": 0.96, "shells_with_the_same_sign_of_a": "7 of 7", "same_strongest_shell": true, "mean_change_in_the_largest_principal_value_percent": 8}, "PBEsol": {"overlap_of_the_atoms'_spins": 0.87, "shells_with_the_same_sign_of_a": "7 of 7", "same_strongest_shell": true, "mean_change_in_the_largest_principal_value_percent": 28}}, "host_crystal": {"space_group": "P2/m", "primitive_cell_Å": ["6.6346 0.0248 0.0275", "-1.6479 2.8543 0.0000", "1.6985 0.9806 8.6074"], "supercell_matrix": [[-2, -3, 1], [0, 3, -1], [-1, -3, -1]], "nearest_image_Å": 13.2}, "run_times": ["a rough start in PBEsol or PBEsol+U, an HSE06 relaxation, and the couplings in HSE06 and then in the three other methods, and in PBEsol on a mesh, in VASP (167 atoms): 14,064 s on 32 vCPUs (Intel Xeon)."]}